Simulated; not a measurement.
{"formula": "BaLaS2F", "space_group": "P4/nmm", "property": "band gap under pressure", "method": {"name": "r²SCAN+rVV10, from cells of slightly less and more volume with the shape and atoms relaxed, at 0 K", "program": "dft", "known_error": "In our tests of r²SCAN on nine mostly stiff crystals without moments, the gap's dE/d ln V was on average 1.0 eV from the measured one and its dE/dP 7 meV per GPa, though a soft crystal's error per GPa can be many times that."}, "caution": "The crystal's structure or ground state is in some doubt; see the notes after the results.", "values": {"gap_slope_with_pressure_meV_per_GPa": -56.1, "gap_slope_with_log_volume_eV": 3.13, "least_direct_gap_slope_with_log_volume_eV": 3.13, "hydrostatic_bulk_modulus_GPa": 55.8}, "structure": {"origin_choice": 2, "cell": {"a": 4.214, "c": 14.497}, "sites": [["Ba", "2c", 0.25, 0.25, 0.1072], ["La", "2c", 0.25, 0.25, 0.6208], ["S", "2c", 0.25, 0.25, 0.4071], ["S", "2c", 0.25, 0.25, 0.7996], ["F", "2a", 0.75, 0.25, 0]], "relaxed_in": "r²SCAN+rVV10", "starting_structure": "a calculated one from the Alexandria database"}, "ground_state": {"method": "r²SCAN+rVV10", "program": "dft", "energy_above_hull_meV_per_atom": 115, "band_gap_eV": 0.77, "magnetic_order": "none"}, "notes_on_the_results": {"notes": ["With 2% less and more volume (steps of 0.02 in ln V), and the shape and atoms relaxed, the pressure changes by +1.16 and −1.07 GPa, which is a bulk modulus of 55.8 GPa. Each 1% of volume changes a by 0.27% and c by 0.47%.", "The r²SCAN+rVV10 gap changes by −65 meV when squeezed and by +61 meV when stretched, so dE/d ln V is 3.13 eV and dE/dP is −56.1 meV per GPa.", "The gap stays direct, so the least direct gap has nearly the same slope.", "The remaining notes are on the crystal's structure and ground state.", "At its size, the gap in r²SCAN+rVV10 is typically 20 to 40% too narrow, by our tests, and can be under half the real one."]}, "run_times": {"this_property": ["r²SCAN+rVV10 relaxation in a fixed cell, 7 runs (10 atoms, 243 k-points): from 8 s (2 steps) to 14 s (5 steps) on 16 vCPUs, summing to 74 s.", "r²SCAN+rVV10 single point with band energies, 3 runs (10 atoms, 128 k-points): from 13 s to 14 s (both of those: bands at 29 k-points) on 4 vCPUs (AMD EPYC), summing to 40 s.", "Together these used 22 vCPU-minutes."]}}